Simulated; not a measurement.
{"formula": "Y2WO6", "space_group": "P4_2/mnm", "property": "lattice thermal conductivity", "of": {"temperature_K": 600}, "method": {"name": "the phonons' Boltzmann equation with three-phonon, four-phonon and isotope scattering, and wave-like tunnelling between branches, on forces from r²SCAN", "program": "The DFT code, phono3py 4.13 and FourPhonon 1.3, with our own scripts for the force constants", "known_error": "In our test of r²SCAN near 300 K on 7 crystals with such strongly damped phonons, it was typically a factor of 1.4 from the measured value, and mostly too low."}, "notes": ["The crystal is taken as perfectly ordered, and any mixing of its elements on one kind of site, as in a solid solution, would usually lower the conductivity, and greatly if their masses differ widely.", "The conductivity is a mean over directions, for the perfect lattice as it is at 0 K, whether or not that survives to this temperature.", "The force constants were fitted to the forces in 66 randomly displaced supercells, with Born charges found by perturbation theory with r²SCAN.", "The strongest bonds set the cubic forces' share, which says little of a loosely held atom.", "The carriers' medians are weighted by the heat that each mode carries, and that of the free path needn't be the product of the other two. These medians follow whichever modes still carry the heat, so more scattering can raise them.", "Branches are counted from the lowest at each wavevector.", "The phonons' mesh has 405 wavevectors, and a listed mode's share of the heat is that of all its equivalent wavevectors together. The modes nearest Γ also stand for the longer waves that the mesh misses, so their shares, and those of the lowest frequencies, depend on the mesh.", "Tunnelling between branches is in the conductivity, and is left out of the shares of the heat and of the medians.", "An element's sites are numbered in the order in which the structure lists them.", "Wavevectors q are in the reciprocal axes of the conventional cell.", "The values leave out spin–orbit coupling.", "The remaining notes are on the crystal's structure and ground state.", "In a wide-gap oxide of Ti, V, Nb, Ta, Mo or W, the gap in r²SCAN is typically 0 to 15% below the measured edge of absorption, by our tests."], "caution": "Some of these results are doubtful; see the notes after them.", "structure": {"cell": {"a": 4.957, "c": 9.911}, "sites": [["Y", "4e", 0, 0, 0.3325], ["W", "2a", 0, 0, 0], ["O", "4f", 0.2748, 0.2748, 0], ["O", "8j", 0.3161, 0.3161, 0.3554]], "relaxed_in": "r²SCAN", "starting_structure": "a calculated one from the Alexandria database"}, "values": {"conductivity_W_per_m_K": 3.7, "conductivity_by_axis_W_per_m_K": {"a": 4.0, "b": 4.0, "c": 3.3}, "isotopically_pure_conductivity_W_per_m_K": 3.7, "conductivity_in_100_nm_grains_W_per_m_K": 3.1, "conductivity_by_axis_within_one_100_nm_grain_W_per_m_K": {"a": 3.3, "b": 3.3, "c": 2.8}, "frequency_below_which_heat_is_carried_in_100_nm_grains_cm-1": {"50%": 74, "90%": 234}, "percent_of_heat_by_the_lowest_three_branches_in_100_nm_grains": 53, "lattice_thermal_diffusivity_mm2_per_s": 1.3, "isochoric_heat_capacity_MJ_per_m3_K": 2.85, "heat_carriers": {"median_free_path_nm": 8.9, "median_speed_km_per_s": 3.0, "median_lifetime_ps": 2.3, "percent_of_heat_capacity_that_carries_half_the_heat": 1.4}, "frequency_below_which_heat_is_carried_cm-1": {"50%": 65, "90%": 208}, "percent_of_heat_by_frequency_cm-1": {"0 to 50": 36, "50 to 100": 34, "100 to 150": 15, "150 to 200": 4, "200 to 250": 3, "250 to 300": 1, "300 to 350": 1, "350 to 400": 1, "over 400": 4}, "percent_of_heat_by_branch": {"1": 26, "2": 22, "3": 12, "4": 5, "5": 3, "6": 4, "7 to 54": 27}, "modes_that_carry_the_most_heat": [{"branch": 1, "at": "q = (1/9, 0, 0)", "equivalent_wavevectors": 4, "frequency_cm-1": 23, "speed_km_per_s": 3.0, "lifetime_ps": 48, "percent_of_heat": 4.8}, {"branch": 3, "at": "q = (1/9, 0, 0)", "equivalent_wavevectors": 4, "frequency_cm-1": 43, "speed_km_per_s": 5.6, "lifetime_ps": 12, "percent_of_heat": 4.3}, {"branch": 1, "at": "q = (1/9, 0, 1/5)", "equivalent_wavevectors": 8, "frequency_cm-1": 35, "speed_km_per_s": 3.4, "lifetime_ps": 20, "percent_of_heat": 4.0}, {"branch": 2, "at": "q = (1/9, 0, 1/5)", "equivalent_wavevectors": 8, "frequency_cm-1": 42, "speed_km_per_s": 4.3, "lifetime_ps": 8.6, "percent_of_heat": 2.8}, {"branch": 2, "at": "q = (1/9, 0, 0)", "equivalent_wavevectors": 4, "frequency_cm-1": 37, "speed_km_per_s": 4.8, "lifetime_ps": 11, "percent_of_heat": 2.7}, {"branch": 2, "at": "q = (2/9, 1/9, 0)", "equivalent_wavevectors": 8, "frequency_cm-1": 49, "speed_km_per_s": 5.5, "lifetime_ps": 6.1, "percent_of_heat": 2.5}, {"branch": 1, "at": "q = (2/9, 1/9, 1/5)", "equivalent_wavevectors": 16, "frequency_cm-1": 49, "speed_km_per_s": 3.6, "lifetime_ps": 7.1, "percent_of_heat": 2.5}, {"branch": 2, "at": "q = (1/9, 1/9, 1/5)", "equivalent_wavevectors": 8, "frequency_cm-1": 50, "speed_km_per_s": 4.1, "lifetime_ps": 8.8, "percent_of_heat": 2.3}], "heat_capacity_weighted_anharmonic_linewidth_percent_of_frequency": 6.1, "cubic_forces_at_classical_thermal_displacements_percent_of_harmonic": 21, "four_phonon_percent_of_heat_carrying_phonons_scattering": 13, "tunnelling_percent_of_conductivity": 19}, "ground_state": {"method": "r²SCAN", "program": "dft", "energy_above_hull_meV_per_atom": 95, "magnetic_order": "none"}, "notes_on_the_results": {"notes": ["The conductivity would be 14% higher without four-phonon scattering, and 4% lower in the relaxation-time approximation.", "Our own correction for the longest sound waves, which phono3py's mesh samples poorly, gives 10% of the conductivity.", "The grains' walls are taken to scatter every phonon. The conductivity in grains includes 0.70 W/(m K) of tunnelling, which was calculated again with the walls' scattering added to the modes' widths. The values by axis within one grain include tunnelling.", "Tunnelling isn't calculated again for the mean values without four-phonon scattering and with one isotope of each element, but is held at 0.70 W/(m K).", "By the fitted force constants, the lowest optical mode at Γ is 70 cm⁻¹, moving the atoms mostly perpendicular to c, with 87% of its kinetic energy on Y and 13% on O; and the lowest mode of the waves that double the cell, at M, is 17 cm⁻¹, moving the atoms mostly perpendicular to c, with 73% of its kinetic energy on Y and 27% on O (17% on O2 and 10% on O1). Under 40 cm⁻¹ the fit can be off by tens of cm⁻¹, and can hide a weak instability. A mode can be low because its atoms are heavy, so these shares needn't show which atom is held most loosely.", "At 600 K its phonons are strongly damped. Heat then also shifts their frequencies, which is left out, and can change the value by a third or more.", "A separate calculation of its harmonic spectrum, by frozen waves, found no imaginary mode at its own wavevectors.", "The remaining notes are on the crystal's structure and ground state.", "The crystal lies 95 meV per atom above another structure of this formula, one from the Materials Project in space group P2/c."]}, "run_times": {"this_property": ["Drawing of randomly displaced supercells: 3 s on 4 vCPUs (Intel Xeon).", "r²SCAN single point, 66 runs: from 7 s (72 atoms, 4 k-points) to 26 s (90 atoms, 2×2×2 k-mesh) on 16 vCPUs, summing to 14 min.", "r²SCAN single point, 4 runs: from 19 s to 23 s (both of those: 90 atoms, 2 k-points) on 4 vCPUs (Intel Xeon), summing to 84 s.", "r²SCAN DFPT permittivity and Born charges with their ground state (18 atoms, 75 k-points, further k-points of its own for the field's response): 15 s on 16 vCPUs (AMD EPYC).", "phono3py and FourPhonon, phonon Boltzmann transport with three-phonon scattering and randomly sampled four-phonon processes, after a fit of force constants to given forces (18 atoms, 405 three-phonon q-points): 2.6 min on 16 vCPUs (Intel Xeon).", "Together these used 4.7 vCPU-hours."]}}